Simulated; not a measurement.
{"formula": "Sc4NiC2Bi", "space_group": "P-6m2", "property": "orbital make-up of the electronic states", "method": {"name": "r²SCAN, with Löwdin's projections of the states", "program": "our DFT code", "known_error": "In our tests on 61 crystals, our DFT code and VASP agreed within 0.05 eV on a centre and 1 point on a share nine times in ten, but another choice of orbitals often changes a share by 10 to 60% of itself, and typically moves a centre by 0.1 eV, or by 0.3 for an early metal's d and 0.7 for a metal's p."}, "notes": ["Our DFT code projects the states on free atoms' orbitals, made orthogonal by Löwdin's method, and our own script averages over energy, so counts and shares are approximate.", "A shell's centre is the mean energy of the middle 80% of its filled states, over all its element's atoms, and its marks are the means around their 10% and 90% points. Its count includes its share of the bonds, so a formally empty shell has one too.", "Energies are from the Fermi level, and states are counted down to −12 eV, or −17 for Sc 3d, C 2p, Bi 6s and Bi 6p. A shell may have gaps between its marks, so its centre is a mean and needn't be a level. Weight in a distant band can pull a mark far out, and the centre too.", "Densities of states are of both spins, and are converged to about 5%, except beside narrow peaks and in dips. Those at the Fermi level are averaged over about 0.1 eV, so beside a steep edge they take in its tail.", "The rest of the states lies in shells that aren't named, such as most elements' outer s, or in no orbital, as between the atoms. Most metals' empty p shells aren't projected on, so their neighbours' counts and shares take in part of that weight.", "The d shell of Sc is wide enough to take in part of the neighbours' states, so its weight in the filled states and at the Fermi level can be too high.", "These states are calculated without spin–orbit coupling, which would split Bi 6p."], "values": {"filled_shells": {"Sc 3d": {"electrons_per_atom": 1.8, "centre_eV": null, "lower_mark_eV": null, "upper_mark_eV": -0.9}, "Ni 3d": {"electrons_per_atom": 9.0, "centre_eV": -1.65, "lower_mark_eV": -2.4, "upper_mark_eV": -0.9}, "C 2p": {"electrons_per_atom": 3.5, "centre_eV": -2.23, "lower_mark_eV": -3.6, "upper_mark_eV": -1.4}, "Bi 6s": {"electrons_per_atom": 1.8, "centre_eV": -11.41, "lower_mark_eV": -13.1, "upper_mark_eV": -7.4}, "Bi 6p": {"electrons_per_atom": 3.6, "centre_eV": -3.2, "lower_mark_eV": null, "upper_mark_eV": -1.1}}, "states_at_the_fermi_level_per_eV_per_atom": 0.35, "mean_states_per_eV_per_atom_in_ranges_from_the_fermi_level": {"−1.5 to 0 eV": 0.56, "−0.3 to 0 eV": 0.26, "0 to 0.3 eV": 0.47, "0 to 1.5 eV": 0.51}, "shares_at_the_fermi_level_percent": {"Sc 3d": 64, "Ni 3d": 11, "Bi 6p": 9, "C 2p": 2, "Bi 6s": 1, "the rest": 14}, "states_at_the_fermi_level_per_eV_per_atom_of_its_element": {"Sc 3d": 0.44, "Ni 3d": 0.3, "C 2p": 0.022, "Bi 6s": 0.014, "Bi 6p": 0.25}}, "structure": {"cell": {"a": 3.405, "c": 13.514}, "sites": [["Sc", "2g", 0, 0, 0.3125], ["Sc", "2h", "1/3", "2/3", 0.1343], ["Ni", "1a", 0, 0, 0], ["C", "2i", "2/3", "1/3", 0.2295], ["Bi", "1d", "1/3", "2/3", 0.5]], "relaxed_in": "r²SCAN", "starting_structure": "a calculated one from the Open Quantum Materials Database"}, "ground_state": {"method": "r²SCAN", "program": "our DFT code", "energy_above_hull_meV_per_atom": 112, "magnetic_order": "none"}, "notes_on_the_results": {"notes": ["Part of Sc 3d lies far down, among the s bands, which pull its lower mark down to −6.9 eV, and can pull its centre too, which comes out at −2.33 eV, so neither is given as a value.", "Part of Bi 6p lies far down, among the s bands, which pull its lower mark down to −6.0 eV, so that isn't given as a value.", "Within 1.5 eV of the Fermi level the density of states, per eV and atom and averaged over about 0.1 eV, is highest (1.69) at the lower end of that range. Within 1.5 eV of the Fermi level it is lowest (0.15) at −0.30 eV."]}, "run_times": {"this_property": ["Our DFT code, r²SCAN single point with density of states (8 atoms, 432 k-points, 2,420-point k-mesh for the density of states): 48 s on 4 vCPUs (AMD EPYC)."]}}